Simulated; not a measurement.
{"formula": "BaAs2O6", "space_group": "P6_3/mcm", "property": "spin–orbit splittings at the band edges", "method": {"name": "r²SCAN with spin–orbit coupling", "program": "dft", "known_error": "In our tests on 11 semiconductors with no atom heavier than tellurium, r²SCAN's split-off energies were typically 5% under the measured ones (in Carrier and Wei, arXiv:cond-mat/0403409), while its gaps are usually too narrow, and its spin splittings have had only one test against measurement (Sakano et al., arXiv:1205.3005)."}, "notes": ["The bands, and so the gap, were made self-consistent with spin–orbit coupling, with no atom moved.", "The crystal has an inversion, which with time reversal keeps every level twofold, so no band's spins are split.", "The remaining notes are on the crystal's structure and ground state.", "The gap in r²SCAN is typically 20 to 30% too narrow, by our tests."], "values": {"r²SCAN_gap_without_the_coupling_eV": 4.3, "r²SCAN_gap_with_the_coupling_eV": 4.3, "valence_top_at": "K", "conduction_bottom_at": "Γ", "valence_spin_splitting_meV": 0, "valence_spin_splitting_coefficient_α_eV_Å": 0, "conduction_spin_splitting_meV": 0, "conduction_spin_splitting_coefficient_α_eV_Å": 0}, "structure": {"cell": {"a": 4.899, "c": 11.703}, "sites": [["Ba", "2a", 0, 0, 0.25], ["As", "4d", "1/3", "2/3", 0], ["O", "12k", 0.3872, 0, 0.0891]], "relaxed_in": "r²SCAN", "starting_structure": "a calculated one from the Open Quantum Materials Database"}, "ground_state": {"method": "r²SCAN", "program": "dft", "energy_above_hull_meV_per_atom": 0, "magnetic_order": "none"}, "notes_on_the_results": {"notes": ["Without the coupling, neither edge is a threefold level that lies clear of the other bands, so no split-off energy is given."]}, "run_times": {"this_property": ["r²SCAN+SOC single point with band energies (18 atoms, 50 k-points, with a search for the band edges over many further k-points): 10 s on 16 vCPUs (AMD EPYC)."]}}